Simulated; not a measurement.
{"formula": "RaSrHfSnO6", "space_group": "F-43m", "property": "refractive index and optical absorption", "method": {"name": "r²SCAN by independent particles, moved to HSE06's gap, without excitons, local fields, phonons or spin–orbit coupling", "program": "dft", "known_error": "In our tests on 54 crystals with direct gaps over 1.2 eV, it missed the refractive index measured below the gap by 3% on average, while Abbe numbers were about a quarter too high, and absorption near the edge was often only half the measured."}, "notes": ["The remaining notes are on the crystal's structure and ground state.", "Nearly all the compounds of Ra from which the hull is built are copies of like elements' compounds, so a missing competing phase is likelier than usual.", "The gap in r²SCAN is typically 20 to 30% too narrow, by our tests."], "structure": {"cell": {"a": 8.29}, "sites": [["Ra", "4a", 0, 0, 0], ["Sr", "4b", 0.5, 0.5, 0.5], ["Hf", "4c", 0.25, 0.25, 0.25], ["Sn", "4d", 0.75, 0.75, 0.75], ["O", "24g", 0.5006, 0.25, 0.25]], "relaxed_in": "r²SCAN", "starting_structure": "a guess, made by putting other elements into another crystal's structure, with its cell estimated from like compounds, by learned potentials and a fit to DFT's volumes"}, "values": {"refractive_index_at_long_wavelengths": 1.97, "electronic_permittivity": 3.87, "refractive_index_at_589_nm": 2.0, "abbe_number": 45, "onset_of_direct_absorption_at_1_per_μm_eV": 5.91, "onset_above_band_gap_eV": 0.34, "onset_of_direct_absorption_at_10_per_μm_eV": 6.67, "direct_absorption_at_589_nm_per_μm": 0, "efficiency_of_an_ideal_solar_cell_0.5_μm_thick_by_direct_absorption_percent": 0.0}, "ground_state": {"method": "r²SCAN", "program": "dft", "energy_above_hull_meV_per_atom": 26, "magnetic_order": "none"}, "notes_on_the_results": {"notes": ["Every transition is moved up by 0.93 eV, which makes the least direct gap 5.57 eV, as in HSE06. That is also its band gap.", "The transition across r²SCAN's least direct gap, at Γ, is forbidden or nearly so: its Kane energy 2|p|²/m is under 0.01 eV. The first transition at that point whose mean Kane energy is 1 eV or more lies 0.33 eV higher.", "Direct absorption that is under 1 per μm, but can still matter in a thick piece, begins at the least direct gap of 5.57 eV.", "Up to 13 eV, the mean ε₂, smoothed by 0.1 eV, has peaks of 7.0 at 7.8 eV, 4.5 at 11.1 eV and 4.0 at 12.2 eV.", "The onsets share the error of HSE06's gap. In our tests on crystals other than halides to which it gave 4 to 6 eV, HSE06 missed 14 measured band gaps by 0.4 eV on average, nearly always too narrow, and 28 edges of absorption by as much, either way."]}, "run_times": {"this_property": ["HSE06 single point (10 atoms, 4×4×4 k-mesh): 19 s on 16 vCPUs (Intel Xeon).", "r²SCAN single point with independent-particle optics, 2 runs (10 atoms, 5×5×5 k-mesh): 22 s (1 k-point for the optics, 35 empty bands) and 2.4 min (46 empty bands, k·p interpolation between the k-points) on 4 vCPUs (Intel Xeon).", "Together these used 16 vCPU-minutes."]}}